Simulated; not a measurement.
{"formula": "CaFeCoC2", "space_group": "I-4m2", "property": "electric field gradients and quadrupole couplings", "method": {"name": "r²SCAN", "program": "dft", "known_error": "In our tests on 74 crystals, 83 quadrupole couplings of various elements lay typically 10% from the measured ones, and within 25% four times in five, though small ones can be far off."}, "notes": ["The gradients are for atoms at rest. Vzz is the tensor's principal value of largest size. A coupling is the size of eQVzz/h, for the isotope's tabulated quadrupole moment Q (Stone, IAEA, INDC(NDS)-0833, 2021).", "The remaining notes are on the crystal's structure and ground state.", "r²SCAN puts the magnetic metals Cr, Fe and Co too low in energy beside many of their compounds, so one that has been made can seem unstable, most of all where that element is among its competing phases."], "caution": "Some of these results are doubtful; see the notes after them.", "structure": {"cell": {"a": 3.397, "c": 9.965}, "sites": [["Ca", "2a", 0, 0, 0], ["Fe", "2c", 0, 0.5, 0.25], ["Co", "2d", 0, 0.5, 0.75], ["C", "4e", 0, 0, 0.3359]], "relaxed_in": "r²SCAN", "starting_structure": "a calculated one from the Alexandria database"}, "values": {"sites": {"Ca": {"Vzz_1e21_V_per_m2": -2.66, "asymmetry": 0.0, "isotope": "43Ca", "quadrupole_coupling_size_MHz": 2.62, "highest_NQR_line_MHz": 0.562}, "Fe": {"Vzz_1e21_V_per_m2": 2.53, "asymmetry": 0.0}, "Co": {"Vzz_1e21_V_per_m2": 1.37, "asymmetry": 0.0, "Vzz_axis": "along c", "isotope": "59Co", "quadrupole_coupling_size_MHz": 13.9, "highest_NQR_line_MHz": 2.98}, "C": {"Vzz_1e21_V_per_m2": 1.02, "asymmetry": 0.61}}}, "ground_state": {"method": "r²SCAN", "program": "dft", "energy_above_hull_meV_per_atom": 213, "magnetic_order": "none"}, "notes_on_the_results": {"notes": ["By Löwdin's projections, Co's d orbitals hold 7.80 electrons, and dxy + dx²−y² − (dxz + dyz)/2 − dz² is −0.30, with z along the axis of Vzz. These counts move charge from anions to cations, so they compare only between sites with like neighbours, and to about 0.03 electron. A positive imbalance makes Vzz more positive, but uneven p orbitals, which aren't counted, often outweigh it.", "At Ca, Fe and C, a coarser mesh of k-points may change the gradient by up to a quarter, or by 0.04 × 10²¹ V/m² where it is small."]}, "run_times": {"this_property": ["r²SCAN single point with electric field gradients, 2 runs (5 atoms): 16 s (3,200 k-points) and 40 s (6,912 k-points) on 4 vCPUs (AMD EPYC).", "r²SCAN single point (5 atoms, 1,600 k-points): 16 s on 4 vCPUs (AMD EPYC).", "Together these used 4.8 vCPU-minutes."]}}